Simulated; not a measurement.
{"formula": "NaIn2NpBr6", "space_group": "R3", "property": "orbital make-up of the electronic states", "method": {"name": "r²SCAN+U (U = 1 eV on Np), with Löwdin's projections of the states", "program": "dft", "known_error": "We haven't tested it with a U on an f shell, and without a U another choice of orbitals often changes a share by 10 to 60% of itself, and typically moves a centre by 0.1 eV, or by 0.3 for an early metal's d and 0.7 for a metal's p."}, "notes": ["The DFT code projects the states on free atoms' orbitals, made orthogonal by Löwdin's method, and our own script averages over energy, so counts and shares are approximate.", "A shell's centre is the mean energy of the middle 80% of its filled states, over all its element's atoms, and its marks are the means around their 10% and 90% points. Its count includes its share of the bonds, so a formally empty shell has one too.", "Energies are from the valence-band top, and states are counted down to −12 eV, or −17 for In 5s, In 5p, Np 6d and Br 4p. A shell may have gaps between its marks, so its centre is a mean and needn't be a level. Weight in a distant band can pull a mark far out, and the centre too.", "The U lowers the filled states of the shell that it acts on and raises the empty ones, so these figures depend on its size.", "In reality the 5f states of Np are much changed by spin–orbit coupling and by correlation, which are left out, so their figures are only a rough guide.", "The shares of the highest filled and the lowest empty state are means over any states that are degenerate with them. Those within 0.3 eV can differ, since a flatter band nearby can outweigh that state.", "The rest of the states lies in shells that aren't named, such as most elements' outer s, or in no orbital, as between the atoms. Most metals' empty p shells aren't projected on, so their neighbours' counts and shares take in part of that weight.", "The d shell of Np is wide enough to take in part of the neighbours' states, so its weight in the filled states can be too high.", "These states are calculated without spin–orbit coupling, which would split Br 4p and In 5p.", "The remaining notes are on the crystal's structure and ground state.", "The ground state's moments on neptunium are the spins alone, without the orbital moments that spin–orbit coupling brings. The real moments on neptunium, and their order, may be quite different, or they may vanish.", "r²SCAN+U can choose the wrong magnetic order, or give one to a crystal that really has none."], "caution": "The crystal's structure or ground state is in some doubt; see the notes after the results.", "values": {"filled_shells": {"In 5s": {"electrons_per_atom": 2.0, "centre_eV": -2.46, "lower_mark_eV": -4.4, "upper_mark_eV": -0.6}, "In 5p": {"electrons_per_atom": 0.7, "centre_eV": null, "lower_mark_eV": null, "upper_mark_eV": -1.6}, "Np 6d": {"electrons_per_atom": 1.7, "centre_eV": null, "lower_mark_eV": null, "upper_mark_eV": -2.0}, "Np 5f": {"electrons_per_atom": 4.2, "centre_eV": -0.34, "lower_mark_eV": -1.8, "upper_mark_eV": 0.0}, "Br 4p": {"electrons_per_atom": 5.4, "centre_eV": -2.46, "lower_mark_eV": -3.6, "upper_mark_eV": -1.5}}, "shares_within_0.3_eV_of_the_valence_band_top_percent": {"Np 5f": 83, "Br 4p": 14, "In 5s": 2, "the rest": 1}, "shares_within_0.3_eV_of_the_conduction_band_bottom_percent": {"Np 5f": 94, "Br 4p": 3, "In 5p": 1, "the rest": 1}, "shares_of_the_highest_filled_state_percent": {"Np 5f": 63, "Br 4p": 26, "In 5s": 9, "the rest": 1}, "shares_of_the_lowest_empty_state_percent": {"Np 5f": 94, "In 5p": 3, "Br 4p": 1, "the rest": 1}, "other_spins_edge_below_the_valence_band_top_eV": 0.54, "other_spins_edge_above_the_conduction_band_bottom_eV": 0.56, "top_and_bottom_have_opposite_spins": false}, "structure": {"cell": {"a": 7.971, "c": 19.827}, "sites": [["Na", "3a", 0, 0, 0], ["In", "3a", 0, 0, 0.2131], ["In", "3a", 0, 0, 0.717], ["Np", "3a", 0, 0, 0.5046], ["Br", "9b", 0.009, 0.5895, 0.7617], ["Br", "9b", 0.026, 0.4163, 0.265]], "relaxed_in": "r²SCAN+U (U = 1 eV on Np)", "starting_structure": "a calculated one from the Alexandria database"}, "ground_state": {"method": "r²SCAN+U", "program": "dft", "energy_above_hull_meV_per_atom": 37, "magnetic_order": "ferromagnetic", "kind_of_order_is_decided_in_this_method": false}, "notes_on_the_results": {"notes": ["Part of In 5p lies far down, among the s bands, which pull its lower mark down to −14.5 eV, and can pull its centre too, which comes out at −4.01 eV, so neither is given as a value.", "Part of Np 6d lies far down, among the s bands, which pull its lower mark down to −14.6 eV, and can pull its centre too, which comes out at −4.55 eV, so neither is given as a value.", "The remaining notes are on the crystal's structure and ground state.", "The magnetic order is undecided, since the lowest states are too close to rank with confidence. The spins lie 8.0 Å or more apart and hardly couple, so they would be paramagnetic at all but the lowest temperatures.", "The electrons with a U may settle in several states, and this is the lowest that a search found in this cell."]}, "run_times": {"this_property": ["r²SCAN+U single point with density of states (10 atoms, 4×4×4 k-mesh, 9×9×9 k-mesh for the density of states, spin-polarised): 1.8 min on 16 vCPUs (Intel Xeon)."]}}